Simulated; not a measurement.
{"property": "adsorption energy", "adsorbate": "Si(OEt)4", "adsorbate_name": "tetraethoxysilane", "adsorbate_formula": "C8H20O4Si", "surface": "bare β-Ga₂O₃(010)", "series": ["Adsorption of the compounds SiX4 on bare β-Ga₂O₃(010), changing the ligands", "Adsorption of Si(OEt)4 on bare oxides, changing the oxide", "Adsorption of Si(OEt)4 on β-Ga₂O₃(010), changing how the surface is ended"], "definition": "The energy of the slab with one adsorbate, less those of the relaxed clean slab and the free adsorbate, so that a negative one means binding. It has no zero-point, thermal or spin–orbit term.", "method": "Plane-wave PAW DFT, with a dipole correction and Gaussian smearing of 0.01 eV, extrapolated to none. r²SCAN+rVV10 relaxed the slabs at a cutoff of 570 eV with the Γ point. rev-vdW-DF2, RPBE-D3, HSE06-D3 and ωB97M-V are self-consistent single points on those structures, at 510 eV (570 for ωB97M-V). D3 is the dftd3 library's, with zero damping for RPBE and Becke–Johnson damping for HSE06. The free adsorbate is in a box, at Γ, relaxed from a conformer that the learned potential OrbMol chose. The DFT code's cutoffs are the middle of a smooth edge, and its single points have its search for lower electronic states. The slab's runs have no spin, and that with the adsorbate was tested for a magnetic state.", "slab": "The slab was cut from the bulk crystal, with 6 planes, of which the lowest 2 are held. Its back is bare and relaxed. Its cell has 48 Ga and 72 O, and one adsorbate on one side, which is 0.73 per nm².", "search": "The learned potential PET-MAD with D3 and another learned potential proposed poses from 240 starts and 48 further moves. DFT took a few steps in 10 trials, and went on to relax 3. The search was for the whole molecule, and didn't look for its reactions, whose products may lie much lower. Starts were put in contact, so a barrier may lie between the gas and a structure here.", "known_errors": "Against 25 measured energies of small molecules on bare MgO, TiO₂ and ZnO, r²SCAN+rVV10 passed our check. It missed them by 0.12 eV on average (20% of their mean), always binding too strongly, and changes between like cases by 0.08 eV (23%). The other methods' errors in the energies were 9% in rev-vdW-DF2, 17% in RPBE-D3, 24% in HSE06-D3 and 19% in ωB97M-V. None of those adsorbates had Si, so this case counts as unchecked. In 76 adsorptions of molecules on silicon and, less often, its oxide and nitride, mostly weak ones, the mean differences from our values corrected to CCSD(T) were 8% (0.05 eV) for r²SCAN+rVV10, 10% for rev-vdW-DF2, 12% for ωB97M-V, 15% for RPBE-D3 and 17% for HSE06-D3. In 70 random cases, two searches that were at least as thorough as this one differed by over 0.05 eV in five (by up to 1.2 eV, or about 50%), and in a sixth only one of them found a minimum with the molecule whole. So a lower structure is missed in a few per cent or more. In 25 cases, 1.3 to 2 times the area moved the energy by 0.02 eV on average (1%), and 0.19 at most. In 27 cases on nine crystalline faces, a slab half as thick again moved it by 0.01 eV on average (1%) and 0.08 at most, but on rutile TiO₂(110) the thickness moved it by up to 0.3 eV (12%).", "notes": ["The energies here count from a higher, metastable form."], "adsorption_energy_eV": {"r²SCAN+rVV10": -3.67, "rev-vdW-DF2": -3.06, "RPBE-D3": -2.69, "HSE06-D3": -3.65, "ωB97M-V": -3.8}, "agreement": "The 5 functionals agree on the sign. They span 1.11 eV, or 30% of r²SCAN+rVV10's value.", "in_r²SCAN+rVV10": {"geometry": {"about": "A bond here is a distance within 0.4 Å of the sum of two covalent radii, or 0.3 Å with H.", "binding": "Its Si is bonded to 2 O of the surface; 3 of its O are each bonded to 1 Ga of the surface. Within the slab 1 Ga–O bond opened.", "bonds_to_the_surface": {"adsorbate Si (which had bonds to 4 O) to surface O (which had bonds to 3 Ga)": {"ang": [1.76], "bond_index_ICOBI": [0.53]}, "adsorbate O (which had bonds to 1 C and 1 Si) to surface Ga (which had bonds to 3 O)": {"ang": [1.88, 1.96], "bond_index_ICOBI": [0.52, 0.52]}, "adsorbate O (which had bonds to 1 C and 1 Si) to surface Ga (which had bonds to 4 O)": {"ang": [1.89], "bond_index_ICOBI": [0.56]}, "adsorbate Si (which had bonds to 4 O) to surface O (which had bonds to 2 Ga)": {"ang": [1.83], "bond_index_ICOBI": [0.5]}}, "height_of_its_lowest_O_over_the_outermost_O_ang": 1.24, "its_most_changed_bonds_free_and_adsorbed_ang": {"Si–O": [[1.625, 1.879], [1.625, 1.855], [1.625, 1.825], [1.625, 1.666]], "C–O": [[1.427, 1.464], [1.427, 1.463], [1.427, 1.414], [1.427, 1.438]]}, "largest_move_in_the_slab_but_for_H_ang": {"O": 0.67}, "shortest_distance_to_its_periodic_images_ang": 4.53}, "parts_of_the_energy_eV": {"straining_the_slab": 2.49, "straining_the_adsorbate": 5.73, "between_its_periodic_images_without_the_slab": -0.01, "joining_the_two_in_those_shapes": -11.88}, "rVV10's_term_within_the_whole_eV": -0.88, "bader_charges_e": {"net_on_the_adsorbate's_atoms": 0.33, "at_its_closest_bonds_before_and_after": {"surface O (which had bonds to 3 Ga)": [-1.25, -1.46], "surface Ga (which had bonds to 4 O)": [1.92, 1.95], "adsorbate Si (which had bonds to 4 O)": [3.32, 3.33], "surface O (which had bonds to 2 Ga)": [-1.24, -1.43]}}, "dipole_of_the_free_adsorbate_debye": 0.01, "shift_of_the_vacuum_level_on_adsorption_eV": -0.85, "other_relaxed_structures": [{"binding": "Its Si is bonded to 2 O of the surface; 3 of its O are each bonded to 1 Ga of the surface. Within the slab 1 Ga–O bond opened.", "closest_bonds": ["adsorbate Si (which had bonds to 4 O) to surface O (which had bonds to 3 Ga), 1.76 Å", "adsorbate O (which had bonds to 1 C and 1 Si) to surface Ga (which had bonds to 3 O), 1.89 Å"], "energy_from_the_same_zero_eV": -3.5}, {"binding": "It is split into C6H15O3Si (bonded to the surface's Ga and O) and C2H5O (bonded to the surface's Ga). Within the adsorbate 1 Si–O bond opened.", "energy_from_the_same_zero_eV": -3.38}], "structure": {"about": "In Å, from the slab's nearest atom, with z along the outward normal.", "cell_ang": [[11.595, 0.0, 0.0], [-2.913, 11.854, 0.0], [0.0, 0.0, 32.0]], "adsorbate": ["Si -0.85 -0.17 1.53", "C 2.69 0.72 3.21", "C 1.56 -0.27 3.32", "O 0.92 -0.51 2.05", "H 2.34 1.67 2.79", "H 3.49 0.35 2.57", "H 3.09 0.92 4.20", "H 0.77 0.08 3.99", "H 1.92 -1.23 3.70", "C -1.42 -3.88 3.07", "C -0.48 -2.76 2.69", "O -0.97 -2.02 1.52", "H -1.03 -4.37 3.97", "H -2.42 -3.51 3.29", "H -1.52 -4.64 2.29", "H -0.40 -2.05 3.50", "H 0.51 -3.15 2.44", "C -0.07 3.17 3.44", "C -1.15 2.61 2.55", "O -0.58 1.64 1.61", "H 0.71 3.65 2.84", "H -0.50 3.93 4.09", "H 0.38 2.40 4.07", "H -1.90 2.07 3.13", "H -1.62 3.38 1.95", "C -3.06 -0.82 4.77", "C -2.89 -0.53 3.29", "O -1.56 -0.12 3.03", "H -2.81 0.07 5.35", "H -4.09 -1.11 4.99", "H -2.40 -1.63 5.08", "H -3.14 -1.43 2.71", "H -3.59 0.26 2.98"], "nearest_atoms_of_the_slab": ["O 0.00 0.00 0.00", "O -2.32 -0.11 0.43", "Ga -1.32 -3.18 0.08", "Ga 0.06 2.31 -0.03", "Ga 1.68 -0.79 0.27", "O -2.81 4.04 0.23", "O 3.32 -0.16 0.26", "O 0.09 4.08 0.25", "O -2.88 -4.00 0.22", "O 0.17 -4.27 0.15", "O -5.41 0.53 0.77", "O -1.27 -2.05 -1.39", "Ga -1.36 -0.14 -1.37", "Ga -4.06 -0.40 0.09", "O -1.27 1.90 -1.36", "O 2.83 -3.87 0.30", "Ga 0.03 -6.08 -0.19", "Ga -2.81 2.98 -1.23", "O 3.01 4.04 0.30", "O 1.42 1.98 -1.31", "O 1.49 -1.94 -1.22", "Ga 1.66 -3.86 -1.16", "Ga 4.21 -0.14 -1.32"]}}, "orbital_levels_from_the_vacuum_eV": {"about": "A thin slab's edges differ from a thick crystal's, and may be those of either face. An empty level within 1.2 eV of the vacuum is left out.", "r²SCAN+rVV10": {"clean_slab_over_the_whole_zone": {"highest_filled": -6.41, "lowest_empty": -4.49}, "free_adsorbate": {"highest_filled": -6.66}, "with_the_adsorbate_on_the_mesh": {"highest_filled": -5.5, "lowest_empty": -3.55, "shares_of_those_on_the_adsorbate": [0.0, 0.02]}}, "HSE06": {"clean_slab_over_the_whole_zone": {"highest_filled": -7.19, "lowest_empty": -4.08}, "free_adsorbate": {"highest_filled": -7.52}, "with_the_adsorbate_on_the_mesh": {"highest_filled": -6.32, "lowest_empty": -3.19, "shares_of_those_on_the_adsorbate": [0.0, 0.02]}}}, "runs_below": "They are those on the slab with its adsorbate, and any that ran out of memory. The references' had like inputs, and are left out with their warnings. The first steps were stopped after six on purpose, which the DFT code can call a failure.", "run_times": ["run in the DFT code that needed more memory, 5 runs: 47 to 817 s each on 8 vCPUs (AMD EPYC).", "relaxations with a learned potential, and not DFT (153 atoms): 84 s on one shared H100.", "search for poses with the learned potential PET-MAD-S 1.6.0 and D3 (153 atoms): 1,627 s on 16 vCPUs (Intel Xeon).", "r²SCAN+rVV10 first steps from several poses in the DFT code, 3 runs (153 atoms): 216 to 1,132 s each on 8 vCPUs (AMD EPYC, Intel Xeon).", "r²SCAN+rVV10 relaxation, 3 runs (153 atoms): 112 to 261 s each on 8 vCPUs (AMD EPYC).", "r²SCAN+rVV10 single point, 3 runs (153 atoms): 77 to 659 s each on 16 vCPUs (AMD EPYC, Intel Xeon).", "rev-vdW-DF2 and RPBE single points (153 atoms): 127 s on 8 vCPUs (Intel Xeon).", "HSE06 single point (153 atoms): 511 s on 8 vCPUs (AMD EPYC).", "ωB97M-V single point (153 atoms): 1,441 s on 16 vCPUs (Intel Xeon)."]}